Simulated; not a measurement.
{"formula": "TiMoSb4", "space_group": "Cm", "property": "plasma frequency and Fermi velocity", "method": {"name": "r²SCAN", "program": "The DFT code and BoltzTraP2 26.3.1", "known_error": "In our tests on 28 metals, its plasma frequencies missed the measured ones by 13% in the median and were mostly too high, most of all in the magnets Fe and FeSn, at 1.7 and 2.6 times the measured."}, "notes": ["BoltzTraP2 interpolated the bands from 9538 irreducible k-points. The sums over the Fermi surface are at 300 K, without spin–orbit coupling. The plasma frequency is Drude's, unscreened. All electrons are taken to have one mean free path λ, which isn't calculated. Correlations that make electrons heavier are left out."], "caution": "Some of these results are doubtful; see the notes after them.", "structure": {"cell": {"a": 10.189, "b": 3.626, "c": 8.271, "beta": 120.09}, "sites": [["Ti", "2a", 0, 0, 0], ["Mo", "2a", 0.3032, 0, 0.382], ["Sb", "2a", 0.2996, 0, 0.7254], ["Sb", "2a", 0.5571, 0, 0.3005], ["Sb", "2a", 0.7505, 0, 0.088], ["Sb", "2a", 0.9981, 0, 0.65]], "relaxed_in": "r²SCAN", "starting_structure": "a calculated one from the Alexandria database"}, "values": {"plasma_frequency_eV": 0.71, "rms_fermi_velocity_1e5_m_per_s": 2.05, "resistivity_times_mean_free_path_1e-16_ohm_m2": 225, "lowest_plasma_frequency_eV": 0.6, "highest_plasma_frequency_eV": 0.81, "resistivity_times_mean_free_path_along_best_axis_1e-16_ohm_m2": 189, "resistivity_times_mean_free_path_along_worst_axis_1e-16_ohm_m2": 266}, "ground_state": {"method": "r²SCAN", "program": "dft", "energy_above_hull_meV_per_atom": 0, "magnetic_order": "none"}, "notes_on_the_results": {"notes": ["The plasma frequency is 0.81 eV at 4° from the normal to the ab plane, 0.69 along b and 0.60 at 4° from a, with a root mean square of 0.71. On their own k-mesh, these sums have 0.10 states per eV and atom at the Fermi level.", "The resistivity times λ is 189 × 10⁻¹⁶ Ω m² at 9° from the normal to the ab plane, 233 along b and 266 at 9° from a, with a harmonic mean of 225.", "In this method it has few carriers, whose number rests on a slight overlap of the bands, so these figures are only rough.", "The remaining notes are on the crystal's structure and ground state.", "The ground state's bands, in r²SCAN, touch or overlap only slightly, and that functional can close a real gap."]}, "run_times": {"this_property": ["r²SCAN single point with band energies, 13 runs (6 atoms, 384 k-points): from 10 s (bands at 184 k-points) to 46 s (bands at 2,385 k-points) on 16 vCPUs (AMD EPYC), summing to 5.6 min.", "BoltzTraP2, band interpolation and Boltzmann transport, 3 runs (6 atoms): from 2 s (3 bands, 184 irreducible k-points) to 7 s (4 bands, 1,132 irreducible k-points) on 4 vCPUs (AMD EPYC), summing to 12 s.", "BoltzTraP2, band interpolation and Boltzmann transport, 2 runs (6 atoms, 4 bands): 25 s (3,333 irreducible k-points) and 4.0 min (9,538 irreducible k-points) on 32 vCPUs (AMD EPYC).", "Together these used 3.8 vCPU-hours."]}}